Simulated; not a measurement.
{"formula": "SrMg3TiN4", "space_group": "I4_1/a", "property": "point defect", "of": {"defect": "C on N's site", "site": ["N", "16f", 0.0758, 0.0759, 0.6864]}, "method": {"name": "r²SCAN supercell at one k-point, searched from several starting structures in PBEsol, corrected for its size, and set against HSE06's band edges", "program": "VASP 6.6.1, with our DFT code for the band edges and the permittivity, and pydefect 0.10.1 for the correction", "known_error": "Twenty-four acceptors' levels were 0.26 eV from measured ones on average, and mostly too deep; formation energies were 0.5 eV off for Schottky and Frenkel pairs, nearly all in halides, and a like calculation of neutral oxygen vacancies was 0.8 eV off."}, "notes": ["Each charge's spin was chosen at a k-point that splits degenerate levels, and in PBEsol unless another came close there, so a higher one may be the true one. Only the nearest neighbours are listed, so longer bonds may be left out. HSE06 often makes so wide a gap too narrow, by a few tenths of an eV or, in the widest, by over 2 eV, so levels may lie further from one edge or both than is given, and one just inside the true gap may be missed. The edges' error also passes into the formation energies of charged states, and of those with a shallow or localised carrier.", "The remaining notes are on the crystal's structure and ground state.", "The gap in r²SCAN is typically 20 to 30% too narrow, by our tests."], "values": {"host_band_gap_eV": 3.59, "stable_charges": [1, 0, -1], "transition_levels": [{"charges": "+1/0", "above_valence_band_eV": 0.73, "below_conduction_band_eV": 2.86}, {"charges": "0/-1", "above_valence_band_eV": 1.46, "below_conduction_band_eV": 2.14}], "formation_energy_with_fermi_level_at_valence_band_top_eV": {"+1": 1.13, "0": 1.86, "-1": 3.31}, "formation_energy_with_fermi_level_in_mid_gap_eV": 1.52, "growth_for_these_energies": {"favours_the_defect": "most", "chemical_potentials_from_elements_at_0_K_eV": {"C": -0.06, "N": -2.28}, "in_equilibrium_with": ["solid Mg₃N₂ from the Materials Project", "solid Sr₂C₃ from our own calculations", "solid Sr₂Mg₁₇ from the Materials Project", "solid Ti₅C₄N from Alexandria"]}, "unpaired_electrons": {"+1": 2, "0": 1, "-1": 0}, "capture_of_a_carrier": {"charge_before": 0, "captures": "electron", "zero_phonon_line_eV": 2.14, "relaxation_energy_eV": 0.59, "mean_phonon_energy_meV": 64, "huang_rhys_factor": 9.1, "classical_barrier_to_nonradiative_capture_eV": 1.03, "emission_peak_if_radiative_eV": 1.55, "emission_width_at_300_K_eV": 0.5}}, "structure": {"origin_choice": 2, "cell": {"a": 11.845, "c": 13.731}, "sites": [["Sr", "16f", 0.2446, 0.0042, 0.3155], ["Mg", "16f", 0.0158, 0.4021, 0.8177], ["Mg", "16f", 0.023, 0.4083, 0.5596], ["Mg", "16f", 0.0237, 0.4078, 0.0626], ["Ti", "16f", 0.0273, 0.4205, 0.31], ["N", "16f", 0.0631, 0.0862, 0.4276], ["N", "16f", 0.0657, 0.0787, 0.1943], ["N", "16f", 0.0758, 0.0759, 0.6864], ["N", "16f", 0.0848, 0.0837, 0.9422]], "relaxed_in": "r²SCAN", "starting_structure": "a guess, made by putting other elements into another crystal's structure, and relaxing or resizing it with learned potentials"}, "ground_state": {"method": "r²SCAN", "program": "our DFT code", "energy_above_hull_meV_per_atom": 0, "magnetic_order": "none"}, "notes_on_the_results": {"notes": ["Charges from +1 to −1 were calculated, in a supercell of 72 atoms whose images lie 10.8 Å apart. There, at one mean-value k-point, away from Γ, VASP relaxed eleven defect structures with PBEsol, and then, with r²SCAN, the best at each charge that the defect held. A relaxation stops, often at its first step in the second functional, once it is predicted to gain under 4 meV more in the first or 8 meV in the second, and that gain is counted. One that runs out of steps may have up to 50 meV left. The size correction (after Kumagai and Oba) uses a static permittivity of 15 to 22 by axis. Of three sites it is on the one that is lowest at a charge of −1, by 0.05 and 0.18 eV in PBEsol. Its other charges were started only there, and on another site its levels may differ. Of the four sites that N has, only three were calculated.", "Aligned by the mean electrostatic potential, HSE06's valence-band top lies 0.51 eV below r²SCAN's, and its conduction-band bottom 0.03 eV above r²SCAN's, whose gap is 3.06 eV with the supercell's settings. Unless it is said below, a deep level stays put while those edges move, so its depth changes by that edge's shift.", "At a charge of −1, it has 1 Ti at 1.96 Å, 3 Mg at 2.09 to 2.15 Å and 1 Sr at 2.74 Å, where N had 1 Ti at 1.93 Å, 3 Mg at 2.04 to 2.12 Å and 1 Sr at 2.81 Å. At a charge of 0, with one unpaired electron and 51% of the atoms' spin on one C, it has 1 Ti at 2.03 Å and 3 Mg at 2.12 to 2.18 Å, where N had 1 Ti at 1.93 Å and 3 Mg at 2.04 to 2.12 Å. At a charge of +1, with two unpaired electrons and 48% of the atoms' spin on one C, it has 1 Ti at 2.09 Å, 3 Mg at 2.16 to 2.24 Å and 1 Sr at 2.89 Å, where N had 1 Ti at 1.93 Å, 3 Mg at 2.04 to 2.12 Å and 1 Sr at 2.81 Å.", "At a charge of 0 the defect can capture an electron from the conduction-band bottom, which frees 2.14 eV. The atoms then move, by 1.5 amu^½ Å in mass-weighted distance, and give 0.59 eV to phonons, so the emission peaks at 1.55 eV. Of that relaxation, 0.25 eV is the correction for the cell's size, mostly for the ions' polarisation beyond it. The motion and its forces are only those within the cell. By the forces that set off that motion, the phonons' mean energy is 64 meV, and so the Huang–Rhys factor is 9.1. That makes the band 0.46 eV wide at half its height in the cold, and 0.50 eV at 300 K. The two states' parabolas cross 1.0 eV up, which is the classical barrier to capture without light. Any error in HSE06's gap passes into these energies. Stiff modes rule the phonons' mean energy, so the Huang–Rhys factor is a lower bound. In our tests in GaN, this method's emission peaks were 0.15 to 0.9 eV too low.", "N₂ is taken as no richer than at 1000 K and 1 bar, and all else is at 0 K. With the Fermi level less than 0.28 eV below the conduction-band bottom its energy is below zero, so it would form until it had pushed the Fermi level back."]}, "run_times": {"this_property": ["Our DFT code, r²SCAN single point (72 atoms, 16 k-points): 14 s on 16 vCPUs (Intel Xeon).", "Our DFT code, HSE06 single point with band energies (72 atoms, 2×2×2 k-mesh, bands at 2 k-points): 4.5 min on 32 vCPUs (Intel Xeon).", "Our DFT code, r²SCAN single point with band energies (72 atoms, 3×3×3 k-mesh, bands at 4 k-points): 13 s on 16 vCPUs (AMD EPYC).", "Our DFT code, r²SCAN DFPT Γ-point phonons, permittivity and Born charges with their ground state (72 atoms, 16 k-points, further k-points of its own for the field's response): 10 min on 16 vCPUs (Intel Xeon).", "pydefect, finite-size charge corrections, 19 runs: 2 to 3 s each on 4 vCPUs (Intel Xeon), summing to 40 s.", "Its runs, timed or not, include those on the perfect crystal, and any on an element, but not those behind its hull of competing phases."]}}